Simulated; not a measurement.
{"formula": "Sn4GeSe5", "space_group": "I4", "property": "spin–orbit splittings at the band edges", "method": {"name": "r²SCAN with spin–orbit coupling", "program": "dft", "known_error": "In our tests on 11 semiconductors with no atom heavier than tellurium, r²SCAN's split-off energies were typically 5% under the measured ones (in Carrier and Wei, arXiv:cond-mat/0403409), while its gaps are usually too narrow, and its spin splittings have had only one test against measurement (Sakano et al., arXiv:1205.3005)."}, "notes": ["The bands, and so the gap, were made self-consistent with spin–orbit coupling, with no atom moved.", "Coordinates of k are in the reciprocal axes of the conventional cell.", "The remaining notes are on the crystal's structure and ground state.", "With spin–orbit coupling a gap in r²SCAN+rVV10 is usually too narrow, so it needn't be nearer the real one than the gap without."], "caution": "The crystal's structure or ground state is in some doubt; see the notes after the results.", "values": {"r²SCAN_gap_without_the_coupling_eV": 0.44, "r²SCAN_gap_with_the_coupling_eV": 0.28, "valence_top_at": "near k = (0.48, 0.01, 0.42)", "conduction_bottom_at": "near k = (0.05, 0.4, 0.5)", "valence_spin_splitting_meV": 140, "conduction_spin_splitting_meV": 200}, "structure": {"cell": {"a": 9.36, "c": 5.984}, "sites": [["Sn", "8c", 0.1005, 0.3005, 0], ["Ge", "2a", 0, 0, 0.4804], ["Se", "2a", 0, 0, 0.0498], ["Se", "8c", 0.099, 0.2902, 0.525]], "relaxed_in": "r²SCAN+rVV10", "starting_structure": "a calculated one from the Alexandria database"}, "ground_state": {"method": "r²SCAN+rVV10", "program": "dft", "energy_above_hull_meV_per_atom": 54, "magnetic_order": "none"}, "notes_on_the_results": {"notes": ["Without the coupling, neither edge is a threefold level that lies clear of the other bands, so no split-off energy is given.", "Spins at the valence edge: the band's two branches lie 137 meV apart. The edge lies 0.089 Å⁻¹ from the zone-boundary point k = (0.5, 0, 0.5), where time reversal makes them meet, and 103 meV higher than the band there. The mean of the two branches is higher at the edge too, and without the coupling the edge already lies 0.07 Å⁻¹ from that point. So it has been moved by something besides the splitting, and no linear coefficient describes it. Close to that point the band's branches part by 2αk, with α of 1.12 eV Å roughly along [2 1 0], 0.75 roughly along [0 0 1], and next to nothing at right angles to both, which doesn't count as the edge's.", "Spins at the conduction edge: the band's two branches lie 200 meV apart. The edge lies 0.078 Å⁻¹ from the zone-boundary point k = (0.5, 0, 0.5), where time reversal makes them meet, and 293 meV lower than the band there. That is more than the splitting, so the edge has been moved by something else, and no linear coefficient describes it. Close to that point the band's branches part by 2αk, with α of 2.44 eV Å roughly along [2 1 0], 1.50 roughly along [0 1 −3], and next to nothing at right angles to both, which doesn't count as the edge's.", "The remaining notes are on the crystal's structure and ground state.", "In r²SCAN+rVV10, a gap as narrow as this crystal's is often half the real one, or less."]}, "run_times": {"this_property": ["r²SCAN single point, 2 runs (10 atoms): 9 s (32 k-points) and 19 s (160 k-points) on 4 vCPUs (AMD EPYC).", "r²SCAN single point with band energies, 3 runs (10 atoms, 96 k-points): from 12 s (bands at 119 k-points) to 15 s (bands at 92 k-points) on 16 vCPUs (AMD EPYC), summing to 41 s.", "r²SCAN single point with band energies, 2 runs (10 atoms, 96 k-points): 14 s (bands at 17 k-points) and 17 s (bands at 44 k-points) on 4 vCPUs (AMD EPYC).", "r²SCAN+SOC single point with band energies (10 atoms, 81 k-points, with a search for the band edges over many further k-points): 68 s on 16 vCPUs (AMD EPYC).", "Together these used 33 vCPU-minutes."]}}